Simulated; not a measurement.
{"material": "amorphous SiO₂/largely crystalline HfO₂ with an oxide layer of 50% Mo and 50% Pm", "family": "dipole layers between amorphous silica and largely crystalline hafnia", "design": {"dopant": "Mo", "codopant": "Pm", "share": 50}, "added_cations_1e14_per_cm2": {"Mo": 3.63, "Pm": 3.63}, "method": "Learned potentials made this structure. NEP89 quenched the two films, and PET-MAD relaxed them, and then, with every mass set to 25 u, melted the middle of the stack at 5000 K, held it at 3200 K for 4.5 ps, cooled it to 1400 K in 9 ps and then to 100 K, and relaxed it. r²SCAN in our DFT code at 500 eV (PAW, Γ point, dipole correction) then relaxed it for up to 12 steps, towards 0.12 eV/Å. Atoms tagged 0 stayed where the potentials put them, and those tagged 2 moved as one body. The undoped stacks' and crystalline oxides' values were calculated beforehand in our DFT code, with the same PAW files. A threshold shift is the vacuum step of a blank, which is the same stack with a layer of HfO₂, less this stack's. The learned potential is poor for open 4f shells, so it melted La in place of Pm, and only the DFT relaxation tells the two apart. There Pm is trivalent, with its 4f electrons held in the core, so their levels are left out of the gap.", "check_against_measurements": "This method missed its check: for six elements, differences between mean shifts were 0.32 V off, where 0.25 was allowed and predicting no change gives 0.44. That supports a large change's direction, and not its size. The other quantities are unchecked. No measured shift was compared for Mo. No measured shift was compared for Pm.", "limits": "There is no silicon channel, gate metal or fixed charge, and the layer was put at the interface by hand. The potentials have no explicit long-range electrostatics. PET-MAD's energies favour large dipoles more than r²SCAN's do, so it probably exaggerates differences between layers. The slab's free faces can set its gap. The melt's height is fixed by an assumed volume for each oxide, which the added thickness mostly repeats.", "note": "This is one small glass. Its step scatters from glass to glass by 0.6 to 1.2 V, depending on the layer, so only the mean of many is a prediction. A state's shares are as our DFT code divides it among the atoms, and another division would give other shares.", "caution": "Some of these results are doubtful; see the notes after them.", "zero_of_the_shifts": "The blank only adds HfO₂ to HfO₂, which should shift nothing, yet its vacuum step lies 0.26 ± 0.05 V from that of the stack with no layer, for an unknown cause. So the zero of these shifts is unsure by about that much, and those from the blank were mostly more negative than the measured ones.", "threshold_shift_of_all_cells_V": {"mean": -0.366, "standard_error": 0.074, "cells": 124, "mean_from_the_stack_with_no_layer": -0.095}, "r2SCAN": {"vacuum_step_hafnia_less_silica_eV": -0.959, "slab_gap_eV": 2.688, "highest_filled_state_shares": {"Si": 0.0, "O": 0.95, "Hf": 0.02, "Pm": 0.02, "Mo": 0.0}, "lowest_empty_state_shares": {"Si": 0.0, "O": 0.38, "Hf": 0.05, "Pm": 0.01, "Mo": 0.57}, "threshold_shift_V": -0.657, "largest_force_left_eV_per_angstrom": 0.088, "dopants": {"Mo": {"effective_coordination_number": 3.99, "oxygen_bond_angstrom": 1.798, "share_of_its_oxygens_on_Si": 0.22, "share_of_its_oxygens_on_Hf": 0.44}, "Pm": {"effective_coordination_number": 4.75, "oxygen_bond_angstrom": 2.324, "share_of_its_oxygens_on_Si": 0.25, "share_of_its_oxygens_on_Hf": 0.6}}, "Si_O_Si_bridges": 43, "oxygens_on_one_Si": 10, "O_O_bonds": 0}, "structure_from_the_learned_potentials": {"cell_angstrom": [10.5, 10.5, 30.0], "elements": "Si O Si O O O O O O Si O O O O Si Si O Si O Si O O O O Si O Si Si O O Si O O Si Si Si O O O Si O Si O O O Si Si Si Si O O O O O O O O O O O Si Si O O Si O O Si O O O O Hf O O O O O O O O O O O Hf Hf Hf O Hf O O O O O Hf Hf O O Hf O Hf O O O Hf O O O O Hf Hf O O Hf O O O O Hf Hf O O Hf Hf O O Hf O O Hf O O O Hf Hf O O O Hf O Hf O Hf O O O O Pm O O Mo O O O O O O O Mo O O O Pm O Mo O Pm Mo Pm O", "tags": "11101010110010101110000110000110000010011010110111100110111000100001110011112122211211121222111221212222121122212221211121121112211112211221222211111111111111111111111111", "positions_angstrom": [[6.887, 7.758, 15.913], [10.338, 0.984, 10.097], [3.602, 9.726, 11.505], [9.895, 1.526, 6.127], [6.167, 2.945, 12.181], [2.95, 8.216, 5.404], [10.063, 3.52, 16.184], [3.954, 6.67, 8.829], [8.383, 1.656, 11.687], [9.116, 0.408, 10.966], [7.539, 0.433, 5.358], [5.524, 9.154, 5.329], [9.927, 5.812, 11.091], [8.316, 4.594, 7.77], [6.215, 8.814, 12.994], [4.426, 3.384, 8.652], [3.573, 2.968, 12.588], [7.226, 4.591, 8.943], [2.031, 2.264, 10.468], [0.412, 2.685, 6.67], [1.203, 8.597, 7.316], [1.874, 0.763, 8.294], [1.94, 2.366, 6.253], [7.2, 5.988, 9.788], [6.288, 6.851, 10.797], [10.326, 4.081, 6.105], [7.068, 9.426, 5.8], [8.041, 10.284, 8.399], [0.317, 2.795, 8.298], [5.721, 8.064, 9.877], [0.74, 9.207, 12.506], [9.375, 7.399, 7.35], [2.1, 6.208, 6.899], [9.219, 7.242, 5.732], [4.06, 9.236, 6.059], [2.875, 1.327, 7.104], [9.831, 9.821, 11.943], [3.12, 4.274, 8.324], [8.546, 5.795, 5.407], [7.66, 3.146, 11.559], [4.663, 8.915, 12.435], [1.636, 7.568, 6.126], [7.017, 7.645, 12.044], [5.764, 4.244, 8.299], [7.681, 3.469, 9.995], [3.508, 2.206, 11.158], [8.265, 1.59, 6.235], [4.332, 8.205, 9.055], [0.497, 6.833, 10.552], [4.489, 3.064, 10.205], [7.961, 10.222, 10.009], [0.289, 7.352, 5.2], [3.415, 0.221, 6.06], [8.391, 4.056, 12.667], [3.351, 8.972, 10.088], [9.588, 9.929, 8.063], [5.312, 5.758, 11.589], [4.134, 0.724, 11.249], [6.917, 10.222, 13.073], [7.849, 1.303, 7.814], [10.303, 8.498, 8.113], [2.657, 5.803, 8.373], [1.615, 6.094, 9.608], [7.112, 9.356, 7.432], [8.732, 4.411, 6.226], [4.313, 8.902, 7.61], [8.168, 8.371, 5.198], [1.014, 1.721, 9.314], [2.12, 9.956, 12.131], [10.47, 8.082, 9.65], [4.19, 2.051, 7.75], [7.878, 3.098, 5.734], [4.102, 9.944, 19.487], [5.962, 3.372, 19.121], [1.513, 8.752, 19.912], [0.025, 5.7, 14.918], [0.718, 4.213, 24.801], [9.188, 6.13, 18.802], [4.22, 4.214, 24.801], [0.719, 9.463, 24.801], [9.471, 1.804, 22.792], [4.238, 0.576, 21.179], [2.579, 0.678, 19.159], [7.72, 9.462, 24.8], [7.515, 9.981, 18.59], [4.269, 4.489, 19.416], [5.943, 7.141, 20.704], [4.221, 9.462, 24.801], [2.592, 7.244, 20.695], [5.97, 9.779, 22.981], [5.968, 1.806, 22.792], [9.471, 9.779, 22.98], [3.974, 4.895, 17.279], [4.287, 8.398, 20.781], [0.67, 4.649, 19.434], [2.469, 8.312, 24.372], [4.216, 7.022, 24.739], [4.206, 5.809, 21.15], [9.471, 3.062, 24.374], [9.563, 9.507, 18.945], [4.22, 5.647, 23.271], [7.722, 4.213, 24.802], [7.722, 7.02, 24.742], [4.221, 1.772, 24.748], [7.608, 4.654, 19.399], [2.47, 4.531, 22.983], [4.105, 8.452, 18.058], [2.795, 6.953, 16.026], [9.471, 4.526, 22.979], [5.97, 3.062, 24.375], [9.471, 8.311, 24.372], [7.731, 0.63, 21.191], [0.72, 7.02, 24.745], [4.221, 0.4, 23.276], [2.464, 7.058, 22.788], [5.872, 5.928, 19.14], [0.721, 1.772, 24.747], [7.181, 9.023, 16.888], [8.764, 2.451, 17.26], [9.435, 5.488, 16.726], [2.472, 1.81, 22.793], [4.209, 3.034, 20.861], [9.418, 1.959, 20.619], [2.47, 3.064, 24.376], [0.638, 0.626, 21.094], [1.275, 9.808, 17.233], [2.355, 2.088, 20.705], [5.971, 4.53, 22.983], [5.971, 7.055, 22.789], [6.083, 1.932, 20.638], [7.658, 6.008, 21.095], [7.285, 1.78, 16.217], [6.274, 8.135, 14.458], [7.721, 0.397, 23.274], [0.72, 5.649, 23.272], [0.649, 3.2, 20.977], [5.636, 6.885, 16.515], [7.72, 1.77, 24.743], [0.722, 0.399, 23.275], [7.866, 4.341, 17.338], [7.722, 5.646, 23.272], [9.473, 7.055, 22.79], [5.97, 8.312, 24.371], [2.471, 9.783, 22.984], [1.718, 1.656, 15.343], [5.804, 4.417, 14.249], [5.755, 0.422, 19.056], [1.784, 4.399, 15.63], [3.408, 5.243, 13.652], [9.462, 3.582, 19.16], [3.956, 6.753, 17.248], [7.713, 3.218, 20.923], [9.929, 1.487, 13.847], [2.993, 6.305, 18.994], [2.391, 3.603, 19.193], [8.202, 6.836, 15.707], [0.88, 7.654, 12.006], [0.846, 6.06, 20.931], [4.774, 4.482, 12.897], [9.679, 0.623, 16.336], [7.173, 8.53, 19.936], [0.176, 1.42, 18.697], [9.142, 6.127, 13.184], [0.611, 9.442, 14.135], [0.8, 10.256, 18.8], [8.215, 1.348, 18.889], [9.451, 7.7, 20.49], [0.349, 0.626, 15.019], [7.317, 1.714, 14.06], [0.832, 5.324, 17.535]]}, "structure_after_r2SCAN": {"cell_angstrom": [10.5, 10.5, 30.0], "elements": "Si O Si O O O O O O Si O O O O Si Si O Si O Si O O O O Si O Si Si O O Si O O Si Si Si O O O Si O Si O O O Si Si Si Si O O O O O O O O O O O Si Si O O Si O O Si O O O O Hf O O O O O O O O O O O Hf Hf Hf O Hf O O O O O Hf Hf O O Hf O Hf O O O Hf O O O O Hf Hf O O Hf O O O O Hf Hf O O Hf Hf O O Hf O O Hf O O O Hf Hf O O O Hf O Hf O Hf O O O O Pm O O Mo O O O O O O O Mo O O O Pm O Mo O Pm Mo Pm O", "tags": "11101010110010101110000110000110000010011010110111100110111000100001110011112122211211121222111221212222121122212221211121121112211112211221222211111111111111111111111111", "positions_angstrom": [[6.647, 7.289, 15.871], [10.307, 0.978, 10.078], [3.554, 9.638, 11.518], [9.895, 1.526, 6.127], [6.131, 2.854, 12.153], [2.95, 8.216, 5.404], [9.697, 3.031, 16.069], [3.954, 6.67, 8.829], [8.341, 1.601, 11.665], [9.099, 0.373, 10.941], [7.539, 0.433, 5.358], [5.524, 9.154, 5.329], [9.862, 5.737, 11.051], [8.316, 4.594, 7.77], [6.133, 8.638, 13.032], [4.426, 3.384, 8.652], [3.536, 2.854, 12.588], [7.227, 4.573, 8.943], [2.008, 2.217, 10.477], [0.412, 2.685, 6.67], [1.203, 8.597, 7.316], [1.874, 0.763, 8.294], [1.94, 2.366, 6.253], [7.171, 5.963, 9.781], [6.23, 6.78, 10.798], [10.326, 4.081, 6.105], [7.068, 9.426, 5.8], [8.041, 10.284, 8.399], [0.317, 2.795, 8.298], [5.705, 8.046, 9.91], [0.678, 9.102, 12.476], [9.375, 7.399, 7.35], [2.1, 6.208, 6.899], [9.219, 7.242, 5.732], [4.06, 9.236, 6.059], [2.875, 1.327, 7.104], [9.813, 9.76, 11.878], [3.12, 4.274, 8.324], [8.546, 5.795, 5.407], [7.614, 3.093, 11.538], [4.593, 8.796, 12.446], [1.636, 7.568, 6.126], [6.966, 7.494, 12.091], [5.764, 4.244, 8.299], [7.666, 3.435, 9.983], [3.49, 2.128, 11.148], [8.265, 1.59, 6.235], [4.332, 8.2, 9.058], [0.434, 6.759, 10.526], [4.464, 3.0, 10.196], [7.934, 10.194, 9.998], [0.289, 7.352, 5.2], [3.415, 0.221, 6.06], [8.329, 3.989, 12.658], [3.314, 8.936, 10.075], [9.588, 9.929, 8.063], [5.21, 5.694, 11.527], [4.09, 0.636, 11.264], [6.877, 10.025, 13.058], [7.849, 1.303, 7.814], [10.303, 8.498, 8.113], [2.657, 5.803, 8.373], [1.594, 6.063, 9.597], [7.112, 9.356, 7.432], [8.732, 4.411, 6.226], [4.313, 8.902, 7.61], [8.168, 8.371, 5.198], [0.996, 1.708, 9.31], [2.074, 9.841, 12.152], [10.447, 8.04, 9.64], [4.19, 2.051, 7.75], [7.878, 3.098, 5.734], [3.795, 9.3, 19.429], [5.641, 2.748, 19.039], [1.168, 8.075, 19.905], [-0.172, 5.268, 14.873], [0.385, 3.532, 24.714], [8.931, 5.496, 18.751], [3.886, 3.532, 24.714], [0.386, 8.781, 24.715], [9.138, 1.123, 22.705], [3.912, -0.08, 21.113], [2.268, 0.015, 19.103], [7.386, 8.78, 24.714], [7.235, 9.362, 18.715], [3.923, 3.848, 19.313], [5.601, 6.487, 20.637], [3.887, 8.781, 24.714], [2.26, 6.569, 20.612], [5.637, 9.098, 22.895], [5.635, 1.125, 22.705], [9.137, 9.098, 22.894], [3.672, 4.279, 17.16], [3.946, 7.736, 20.707], [0.309, 4.004, 19.357], [2.135, 7.63, 24.285], [3.883, 6.34, 24.652], [3.878, 5.128, 21.066], [9.137, 2.381, 24.287], [9.239, 8.852, 19.058], [3.887, 4.966, 23.184], [7.388, 3.531, 24.715], [7.389, 6.339, 24.655], [3.888, 1.091, 24.661], [7.274, 4.032, 19.324], [2.136, 3.85, 22.896], [3.863, 7.804, 18.016], [2.516, 6.37, 15.997], [9.137, 3.845, 22.892], [5.637, 2.38, 24.288], [9.137, 7.63, 24.286], [7.4, -0.046, 21.042], [0.386, 6.339, 24.659], [3.888, -0.281, 23.189], [2.131, 6.376, 22.701], [5.533, 5.316, 19.032], [0.387, 1.09, 24.66], [6.954, 8.397, 17.011], [8.374, 1.925, 17.13], [9.144, 4.952, 16.63], [2.138, 1.128, 22.706], [3.875, 2.38, 20.76], [9.085, 1.316, 20.518], [2.136, 2.382, 24.289], [0.34, -0.031, 21.036], [0.902, 9.144, 17.262], [2.01, 1.438, 20.624], [5.638, 3.848, 22.896], [5.637, 6.374, 22.703], [5.73, 1.305, 20.558], [7.333, 5.338, 21.008], [6.962, 1.366, 15.986], [6.114, 7.953, 14.489], [7.388, -0.284, 23.187], [0.386, 4.968, 23.185], [0.301, 2.557, 20.897], [5.366, 6.366, 16.327], [7.386, 1.089, 24.657], [0.388, -0.282, 23.188], [7.54, 3.843, 17.265], [7.389, 4.965, 23.185], [9.14, 6.373, 22.703], [5.636, 7.631, 24.284], [2.138, 9.102, 22.897], [1.483, 1.477, 15.327], [5.694, 4.368, 14.203], [5.432, -0.201, 19.015], [1.525, 3.984, 15.609], [3.27, 5.127, 13.586], [9.113, 2.948, 19.067], [3.735, 6.146, 17.161], [7.386, 2.561, 20.839], [9.641, 1.269, 13.844], [2.711, 5.674, 18.902], [2.05, 2.967, 19.123], [7.952, 6.363, 15.567], [0.804, 7.552, 11.996], [0.497, 5.404, 20.853], [4.664, 4.423, 12.861], [9.476, 0.204, 16.295], [6.889, 7.85, 20.003], [-0.14, 0.773, 18.71], [9.107, 5.958, 13.165], [0.491, 9.292, 14.102], [0.464, 9.601, 18.833], [7.901, 0.747, 18.738], [9.106, 6.966, 20.436], [0.113, 0.428, 14.986], [7.165, 1.529, 13.869], [0.533, 4.705, 17.469]]}, "notes_on_the_results": {"known_limit": "Where our DFT code holds a lanthanide's 4f shell in the core, it uses pslibrary's PAW files with an added f projector. That projector was set by agreement with VASP, so a repeat in VASP isn't wholly independent. "}, "run_times": ["melt and quench of 2 cells with the learned potential PET-MAD, 64 runs (170 atoms): 2,472 to 7,018 s each on 4 vCPUs (AMD EPYC, Intel Xeon).", "r²SCAN relaxation in our DFT code, 126 runs (170 atoms): 130 to 1,284 s each on 16 vCPUs (AMD EPYC, Intel Xeon).", "HSE06 single point in our DFT code, 4 runs (170 atoms): 498 to 1,972 s each on 16 vCPUs (AMD EPYC, Intel Xeon)."]}